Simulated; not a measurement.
{"material": "amorphous Ge₂₅Se₅₀Te₂₅", "nominal_atomic_percent": {"Ge": 25.0, "Se": 50.0, "Te": 25.0}, "how_its_cells_were_made": "A learned potential (a NEP) cooled 6 melts of about 100 atoms (starting temperature 1200 K) at 0.7 K/ps, under 0.3 GPa, and another, PET-MAD, annealed them. VASP, in r²SCAN+rVV10 without spin, then relaxed each glass's atoms and volume at 0 K. The melts were cooled under a load, which was chosen to bring six trial glasses near their measured densities. So fast a quench leaves more disorder than a real glass has, and the composition may really crystallise or unmix.", "cell": "Number 2 of 6. One cell's values scatter about the glass's.", "atoms_in_the_cell": {"Ge": 25, "Se": 50, "Te": 25}, "structure": {"method": "A learned potential's quench, last relaxed in r²SCAN+rVV10 by our DFT code.", "cubic_cell_side_angstrom": 14.861, "positions_angstrom": {"Ge": [[11.15, 10.59, 9.56], [2.07, 2.53, 8.3], [4.93, 13.45, 3.77], [12.31, 1.55, 10.95], [5.82, 10.35, 1.71], [4.28, 12.54, 7.03], [5.32, 11.48, 13.25], [2.77, 9.18, 6.6], [0.29, 2.42, 5.71], [0.96, 6.95, 0.07], [7.03, 4.96, 11.71], [3.21, 7.95, 8.71], [14.64, 3.59, 0.74], [0.79, 7.94, 11.3], [8.3, 9.15, 2.99], [9.84, 3.86, 12.71], [13.92, 14.7, 0.38], [1.32, 3.79, 2.63], [14.0, 9.9, 7.02], [11.15, 11.99, 6.3], [7.17, 13.67, 12.28], [3.06, 10.99, 10.39], [12.68, 7.06, 9.17], [4.14, 3.12, 10.52], [12.99, 4.63, 3.78]], "Se": [[1.93, 8.4, 13.32], [4.05, 11.82, 2.26], [11.65, 4.96, 8.71], [10.46, 12.88, 4.28], [9.67, 7.96, 1.48], [6.97, 11.37, 11.57], [1.89, 6.39, 9.9], [12.46, 4.25, 1.46], [0.6, 4.94, 13.79], [8.42, 3.19, 10.94], [0.33, 5.5, 3.96], [10.83, 8.42, 8.65], [4.76, 10.37, 6.16], [1.05, 10.59, 5.82], [7.96, 11.3, 1.95], [6.05, 13.41, 14.41], [9.6, 11.67, 8.11], [5.19, 1.81, 12.16], [14.38, 7.62, 7.54], [6.04, 8.39, 3.03], [6.72, 4.82, 14.07], [0.86, 10.04, 10.2], [13.39, 7.22, 11.47], [5.23, 9.46, 14.45], [4.44, 2.29, 8.3], [3.17, 12.16, 12.42], [14.1, 0.09, 11.25], [2.69, 12.71, 8.78], [1.37, 1.68, 3.72], [4.5, 6.34, 7.44], [12.84, 2.74, 5.29], [8.15, 6.97, 11.07], [1.38, 4.23, 6.79], [1.77, 2.91, 10.63], [12.78, 13.51, 7.14], [9.07, 9.17, 5.25], [3.18, 13.81, 5.33], [4.86, 2.2, 4.66], [0.77, 0.75, 7.38], [11.9, 2.74, 13.02], [4.66, 9.27, 10.12], [0.06, 1.74, 14.19], [12.28, 10.11, 5.43], [12.46, 0.42, 2.18], [6.93, 12.72, 4.86], [8.55, 0.76, 2.88], [10.64, 10.91, 11.78], [2.7, 7.06, 1.75], [8.64, 3.52, 14.79], [4.88, 5.37, 10.82]], "Te": [[12.28, 9.57, 13.63], [10.26, 0.16, 10.1], [13.59, 11.87, 8.88], [8.67, 3.72, 5.54], [3.59, 4.66, 1.68], [10.31, 1.11, 0.92], [12.92, 13.33, 13.3], [8.41, 5.65, 7.59], [5.63, 14.74, 10.53], [9.47, 5.87, 2.99], [9.85, 0.44, 4.97], [4.97, 0.86, 2.46], [10.13, 6.49, 12.59], [3.27, 7.01, 5.27], [6.56, 13.78, 7.18], [11.75, 11.6, 0.51], [9.57, 14.44, 12.72], [11.49, 6.52, 4.72], [0.4, 9.73, 2.31], [1.07, 13.58, 1.57], [6.31, 4.2, 4.2], [7.2, 7.77, 6.42], [13.29, 3.06, 9.08], [13.6, 7.91, 1.1], [1.12, 11.25, 0.13]]}}, "density": {"method": "The volume that VASP's r²SCAN+rVV10 gave after the learned potential's quench.", "known_error": "It was about 4% under the measured density in 32 chalcogenide glasses and films.", "g_per_cm3": 4.53}, "thermal_conductivity": {"method": "Calculated by the harmonic theory of Allen and Feldman, in r²SCAN+rVV10 without spin, by our plane-wave PAW DFT code. That relaxed the cell's atoms again at its volume, to 0.003 eV/Å, and found its force constants by perturbation theory, at 300 eV and Γ. They were interpolated to 4×4×4 wavevectors, with the long-ranged forces of the Born charges. A mode's diffusivity sums its couplings to the others by the heat flux, and we gave that sum's delta function a Gaussian's standard deviation of 0.34 meV, which is four spacings of the lower half of the modes. The modes have Bose–Einstein statistics, and the structure is frozen at every temperature. Anharmonicity, the long free paths of sound waves, any electrons' heat and a film's interfaces are left out.", "known_error": "It usually reads low, and it failed its check on changes. For about 35 chalcogenide glasses and films at room temperature, it gave a median of about 0.75 of the measured value, and 0.6 to 1.15 for eight in ten. Most bulk selenides read about 0.7, as did Ge₂Sb₂Te₅, the best-measured film, while one laboratory's films and two Te-rich glasses mostly read high. It followed the changes among bulk Ge–Ga–Se glasses, but among like tellurides it did worse than assuming none. Other temperatures are unchecked, and many such glasses soften or crystallise below 600 K.", "cautions": ["Some of these results are doubtful; see the notes after them."], "at_300_k_w_per_m_k": 0.118, "along_x_y_and_z_at_300_k_w_per_m_k": [0.116, 0.116, 0.122], "by_temperature_w_per_m_k": {"100 K": 0.109, "150 K": 0.114, "200 K": 0.116, "250 K": 0.117, "300 K": 0.118, "400 K": 0.119, "500 K": 0.119, "600 K": 0.119}, "notes_on_the_results": {"cautions": ["In this cell, some interpolated modes away from Γ are imaginary, and are left out."]}}, "dielectric_response": {"method": "Perturbation theory in r²SCAN+rVV10 by our DFT code, on one shifted k-point, with the ions' part from the harmonic modes at Γ. One soft mode can dominate that part in a cell.", "known_error": "These weren't checked against measurements, and defect levels in a quenched cell's gap can inflate them. In 99 chalcogenide cells the electronic constant was a median 6% above that of a method in VASP, and the static one 9%.", "electronic_dielectric_constant": 8.03, "static_dielectric_constant": 13.8, "mean_born_charges_e": {"Ge": 2.34, "Se": -1.21, "Te": 0.08}}, "run_times": ["r²SCAN+rVV10 relaxation, perturbation theory with a field and Allen–Feldman sums in our DFT code (100 atoms): 2,663 s on 16 vCPUs (AMD EPYC)."]}